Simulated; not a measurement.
{"material": "amorphous C₃₄Si₂₉H₁₉N₁₈ at 2.584 g/cm³", "nominal_atomic_percent": {"C": 34.0, "H": 19.0, "N": 18.0, "Si": 29.0}, "how_its_cells_were_made": "Learned potentials (NEPs) cooled 6 melts of about 114 atoms (starting temperature 4000 K) at 8.7 to 35 K/ps, at the stated density. Of several coolings of each, the amorphous one of lowest energy was annealed by the learned potential PET-MAD. The amorphous ones were 6 from NEP89. VASP, in r²SCAN+rVV10 without spin, then relaxed each glass's atoms at 0 K. Springs hindered gas molecules from forming while it was hot. The density is an input. So fast a quench leaves far more dangling bonds than a real film has, and the composition may really crystallise or unmix.", "cells": 6, "density": {"method": "It's an input.", "g_per_cm3": 2.58}, "pressure": {"method": "The static pressure at that density, in r²SCAN+rVV10 by our DFT code.", "known_error": "It was within 1.5 GPa of VASP's in 19 films. It depends on the quench, and isn't a prediction of a deposited film's stress.", "gpa": 0.5}, "thermal_conductivity": {"method": "Calculated by the harmonic theory of Allen and Feldman, in r²SCAN+rVV10 without spin, by our plane-wave PAW DFT code. That relaxed each cell's atoms again at its volume, to 0.003 eV/Å, and found its force constants by perturbation theory, at 500 eV and the k-point (¼, ¼, ¼). They were interpolated to 4×4×4 wavevectors, with the long-ranged forces of the Born charges. Those forces are left out in cells 1, 2, 3, 5 and 6, where the filled and empty levels at that k-point, which may be a defect's, lie within 0.5 eV, and the levels there are smeared by 0.05 eV. A mode's diffusivity sums its couplings to the others by the heat flux, and we gave that sum's delta function a Gaussian's standard deviation of 1.9 to 2 meV, which is four spacings of the lower half of the modes. The modes have Bose–Einstein statistics, and the structure is frozen at every temperature. Anharmonicity, the long free paths of sound waves, any electrons' heat and a film's interfaces are left out.", "known_error": "It failed its check, and can read far too low. For 17 films of silicon nitride, silicon and carbon at room temperature, it gave a median 0.7 of the measured value, and 0.4 to 1.0 for eight in ten. It told them apart no better than one constant does. Hydrogenated silicon came out at a third of the measured value, and a bulk diamond-like carbon at under a tenth. Three carbon films read 0.8 to 1.5 at room temperature, and 0.4 to 0.9 at 100 K.", "numerical_tests": "In tests on ten networks' cells, more k-points moved the value at 300 K by 1% or less, and the Born charges' forces by up to 3%. Twice the atoms raised silicon's by 11%. VASP's force constants, with our own sum, agreed within about 1% in one cell.", "cautions": ["Some of these results are doubtful; see the notes after them."], "at_300_k_w_per_m_k": 1.21, "its_standard_error_over_the_cells": 0.02, "by_cell_at_300_k_w_per_m_k": {"1": 1.25, "2": 1.18, "3": 1.16, "4": 1.26, "5": 1.19, "6": 1.21}, "thermal_diffusivity_at_300_k_mm2_per_s": 0.597, "by_temperature_w_per_m_k": {"100 K": 0.462, "150 K": 0.743, "200 K": 0.951, "250 K": 1.1, "300 K": 1.21, "400 K": 1.35, "500 K": 1.43, "600 K": 1.47}, "notes_on_the_results": {"cautions": ["In cell 1, halving or doubling the Gaussian changes the value at 300 K by 11%.", "In every cell, halving or doubling the Gaussian changes the value at 100 K by 17 to 24%."]}}, "minimum_thermal_conductivity": {"method": "Cahill and Pohl's formula, for comparison, with the speeds of sound from Voigt's averages of VASP's r²SCAN+rVV10 elastic constants. For those a learned potential proposed how the ions follow a strain.", "known_error": "For 17 films, the value at 300 K was a median 0.75 of the measured one, and 0.55 to 1.5 for eight in ten. It told them apart no better than one constant does.", "longitudinal_and_transverse_speeds_km_per_s": [10.1, 5.9], "at_300_k_w_per_m_k": 1.7, "at_high_temperature_w_per_m_k": 2.7}, "thermodynamics": {"method": "Our harmonic sums over the same r²SCAN+rVV10 modes of our DFT code, at constant volume.", "known_error": "They weren't checked against measurements. They leave out anharmonicity, expansion, the glass transition and the configurational entropy.", "heat_capacity_j_per_g_k": {"100 K": 0.17, "150 K": 0.337, "200 K": 0.501, "250 K": 0.651, "300 K": 0.783, "400 K": 0.991, "500 K": 1.14, "600 K": 1.24}, "vibrational_entropy_at_300_k_j_per_k_and_mole_of_atoms": 8.25, "zero_point_energy_mev_per_atom": 152.0}, "vibrations": {"method": "Our sums over the same harmonic r²SCAN+rVV10 modes and Allen–Feldman diffusivities of our DFT code, with the cells pooled. A participation ratio is 1 where all atoms share a mode's energy equally.", "known_error": "They weren't checked against measurements. In four cells of various glasses, VASP's wavenumbers agreed within about 5 cm⁻¹ (root mean square). So small a cell describes the lowest band poorly, and overstates a localised mode's participation ratio.", "columns": ["per cent of the modes", "their mean diffusivity in mm²/s", "per cent of the conductivity at 300 K", "their mean participation ratio at Γ", "per cent of the infrared intensity at Γ, by the Born charges of cell 4"], "by_wavenumber_per_cm": {"0 to 200": [5.6, 1.461, 28.2, 0.37, 0.7], "200 to 400": [20.6, 0.746, 46.1, 0.4, 3.4], "400 to 600": [17.4, 0.461, 18.6, 0.38, 10.9], "600 to 800": [16.3, 0.188, 4.9, 0.26, 27.7], "800 to 1000": [17.8, 0.127, 2.1, 0.17, 45.3], "1000 to 1200": [8.4, 0.034, 0.2, 0.07, 7.9], "1200 to 1400": [4.4, 0.009, 0.0, 0.04, 1.8], "1400 to 1600": [2.8, 0.009, 0.0, 0.04, 0.4], "1600 to 1800": [0.3, 0.0, 0.0, 0.02, 0.4], "1800 to 2000": [0.1, 0.0, 0.0, 0.02, 0.0], "2000 to 2200": [0.2, 0.0, 0.0, 0.01, 0.2], "2200 to 2400": [0.2, 0.0, 0.0, 0.01, 0.0], "2600 to 2800": [0.1, 0.0, 0.0, 0.01, 0.0], "2800 to 3000": [1.8, 0.0, 0.0, 0.01, 0.3], "3000 to 3200": [3.6, 0.002, 0.0, 0.01, 0.2], "3200 to 3400": [0.3, 0.0, 0.0, 0.01, 0.0], "3400 to 3600": [0.1, 0.0, 0.0, 0.01, 0.6]}}, "run_times": ["r²SCAN+rVV10 relaxation, perturbation theory and Allen–Feldman sums in our DFT code, 5 runs (113 to 114 atoms): 377 to 617 s each on 16 vCPUs (AMD EPYC).", "r²SCAN+rVV10 relaxation, perturbation theory with a field and Allen–Feldman sums in our DFT code (114 atoms): 669 s on 16 vCPUs (AMD EPYC)."]}